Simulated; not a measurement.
{"series": "Permittivity and gap: Ruddlesden–Popper Sr₅Ti₄O₁₃ with 2 La for Sr and 2 M for Ti in 2 formula units, in the lowest arrangement found, stress-free", "what_changes": "M", "about": "These values are gathered from the members' own records, and the series may have further members that aren't given here. A pair of members is compared in the methods that have both. The methods disagree on it if two put it in opposite orders, each by more than any stated margin, and it's otherwise too close to tell if one is within that margin. Signs are counted likewise. A percentage is null where the mean size is within the margin. Agreement between methods doesn't show that they're right.", "quantities": [{"quantity": "1000 over the mean static permittivity", "methods_and_checks": ["DFT in VASP at 0 K, in small ordered cells, from structures that the learned potential PET-MAD proposed. Each functional has its own relaxations. A ferroelectric cell's permittivity is that of one frozen domain. So a dopant or strain that makes it more polar can lower it here, and yet raise it at room temperature, by bringing the Curie point nearer. No such permittivity has a check against measurements. Of the checks against measurements that bear on such cells, r²SCAN+rVV10 passed 2 and missed 3, as the members' records say. It missed the check of changes with doping and alloying. A doped cell is one arrangement in one shape of cell, either of which can decide the sign of a change."], "members": [{"member": "Al", "note": "As the cell repeats, its added La and Al atoms form endless sheets of sites under 4 Å apart. Its own record lists a doubt.", "r²SCAN+rVV10": 18.9, "PBEsol": 16.9, "LDA": 20.3}, {"member": "Sc", "note": "As the cell repeats, its added La and Sc atoms form endless sheets of sites under 4 Å apart.", "r²SCAN+rVV10": 11.3, "PBEsol": 10.9, "LDA": 13.8}], "agreement": {"margin": 0.4, "all methods": {"on_each_member's_sign": {"agree": 2, "disagree": 0}, "on_each_pair's_order": {"agree": 1, "disagree": 0}}, "PBEsol against r²SCAN+rVV10": {"on_each_member's_sign": {"agree": 2, "disagree": 0}, "on_each_pair's_order": {"agree": 1, "disagree": 0}, "mean_difference": -1.2, "mean_absolute_difference_as_percent_of_the_mean_size": 7.9, "mean_absolute_difference_in_changes_between_members_as_percent_of_their_mean_size": 21.1}, "LDA against r²SCAN+rVV10": {"on_each_member's_sign": {"agree": 2, "disagree": 0}, "on_each_pair's_order": {"agree": 1, "disagree": 0}, "mean_difference": 1.95, "mean_absolute_difference_as_percent_of_the_mean_size": 12.9, "mean_absolute_difference_in_changes_between_members_as_percent_of_their_mean_size": 14.5}}}, {"quantity": "the permittivity between fields of ±1 MV/cm along the most polarisable axis", "methods_and_checks": ["DFT in VASP at 0 K, in small ordered cells, from structures that the learned potential PET-MAD proposed. Each functional has its own relaxations. Of the checks against measurements that bear on such cells, r²SCAN+rVV10 passed none and missed 1, as the members' records say. A doped cell is one arrangement in one shape of cell, either of which can decide the sign of a change."], "members": [{"member": "Al", "note": "As the cell repeats, its added La and Al atoms form endless sheets of sites under 4 Å apart. Its own record lists a doubt.", "r²SCAN+rVV10": 62.4, "PBEsol": 70.2, "LDA": 58.8}, {"member": "Sc", "note": "As the cell repeats, its added La and Sc atoms form endless sheets of sites under 4 Å apart.", "r²SCAN+rVV10": 96.7, "PBEsol": 109.0, "LDA": 86.0}], "agreement": {"margin": 2.6, "all methods": {"on_each_member's_sign": {"agree": 2, "disagree": 0}, "on_each_pair's_order": {"agree": 1, "disagree": 0}}, "PBEsol against r²SCAN+rVV10": {"on_each_member's_sign": {"agree": 2, "disagree": 0}, "on_each_pair's_order": {"agree": 1, "disagree": 0}, "mean_difference": 10.1, "mean_absolute_difference_as_percent_of_the_mean_size": 12.6, "mean_absolute_difference_in_changes_between_members_as_percent_of_their_mean_size": 13.1}, "LDA against r²SCAN+rVV10": {"on_each_member's_sign": {"agree": 2, "disagree": 0}, "on_each_pair's_order": {"agree": 1, "disagree": 0}, "mean_difference": -7.15, "mean_absolute_difference_as_percent_of_the_mean_size": 9.0, "mean_absolute_difference_in_changes_between_members_as_percent_of_their_mean_size": 20.7}}}, {"quantity": "the gap, in eV", "methods_and_checks": ["DFT in VASP at 0 K, in small ordered cells, from structures that the learned potential PET-MAD proposed. Each functional has its own relaxations, but for the hybrids and any G₀W₀, which are on the r²SCAN+rVV10 structures. Of the checks against measurements that bear on such cells, HSE06 passed 1 and missed none, as the members' records say. A doped cell is one arrangement in one shape of cell, either of which can decide the sign of a change."], "members": [{"member": "Al", "note": "As the cell repeats, its added La and Al atoms form endless sheets of sites under 4 Å apart. Its own record lists a doubt.", "r²SCAN+rVV10": 2.32, "PBEsol": 1.95, "LDA": 1.95, "HSE06": 3.45, "dielectric-dependent hybrid": 3.6}, {"member": "Sc", "note": "As the cell repeats, its added La and Sc atoms form endless sheets of sites under 4 Å apart.", "r²SCAN+rVV10": 2.41, "PBEsol": 2.0, "LDA": 1.93, "HSE06": 3.57, "dielectric-dependent hybrid": 3.67}], "agreement": {"margin": 0.02, "all methods": {"on_each_member's_sign": {"agree": 2, "disagree": 0}, "on_each_pair's_order": {"agree": 0, "disagree": 0, "too_close_to_tell": 1}}, "PBEsol against r²SCAN+rVV10": {"on_each_member's_sign": {"agree": 2, "disagree": 0}, "on_each_pair's_order": {"agree": 1, "disagree": 0}, "mean_difference": -0.39, "mean_absolute_difference_as_percent_of_the_mean_size": 16.5, "mean_absolute_difference_in_changes_between_members_as_percent_of_their_mean_size": 44.4}, "LDA against r²SCAN+rVV10": {"on_each_member's_sign": {"agree": 2, "disagree": 0}, "on_each_pair's_order": {"agree": 0, "disagree": 0, "too_close_to_tell": 1}, "mean_difference": -0.425, "mean_absolute_difference_as_percent_of_the_mean_size": 18.0, "mean_absolute_difference_in_changes_between_members_as_percent_of_their_mean_size": 122.2}, "HSE06 against r²SCAN+rVV10": {"on_each_member's_sign": {"agree": 2, "disagree": 0}, "on_each_pair's_order": {"agree": 1, "disagree": 0}, "mean_difference": 1.15, "mean_absolute_difference_as_percent_of_the_mean_size": 48.4, "mean_absolute_difference_in_changes_between_members_as_percent_of_their_mean_size": 33.3}, "dielectric-dependent hybrid against r²SCAN+rVV10": {"on_each_member's_sign": {"agree": 2, "disagree": 0}, "on_each_pair's_order": {"agree": 1, "disagree": 0}, "mean_difference": 1.27, "mean_absolute_difference_as_percent_of_the_mean_size": 53.7, "mean_absolute_difference_in_changes_between_members_as_percent_of_their_mean_size": 22.2}}}]}